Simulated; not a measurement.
{"material": "amorphous Sb₃₉S₃₄Se₂₇", "nominal_atomic_percent": {"S": 34.0, "Sb": 39.0, "Se": 27.0}, "how_its_cells_were_made": "A learned potential (a NEP) cooled 6 melts of about 100 atoms (starting temperature 1200 K) at 0.7 to 2.1 K/ps, under 0.3 GPa, and another, PET-MAD, annealed them. VASP, in r²SCAN+rVV10 without spin, then relaxed each glass's atoms and volume at 0 K. The melts were cooled under a load, which was chosen to bring six trial glasses near their measured densities. So fast a quench leaves more disorder than a real glass has, and the composition may really crystallise or unmix.", "cell": "Number 3 of 6. One cell's values scatter about the glass's.", "atoms_in_the_cell": {"S": 33, "Sb": 38, "Se": 26}, "structure": {"method": "A learned potential's quench, last relaxed in r²SCAN+rVV10 by our DFT code.", "cubic_cell_side_angstrom": 14.119, "positions_angstrom": {"S": [[0.09, 10.11, 8.62], [0.99, 5.86, 7.43], [10.82, 11.23, 4.86], [7.67, 11.17, 0.38], [13.74, 0.72, 1.92], [13.65, 4.44, 11.89], [12.91, 4.2, 2.73], [5.56, 1.0, 8.53], [12.8, 9.05, 2.59], [4.47, 5.99, 13.7], [8.11, 11.43, 10.93], [3.28, 10.32, 5.54], [4.2, 11.54, 0.23], [11.04, 3.15, 13.74], [6.45, 3.14, 5.76], [4.44, 12.97, 10.81], [4.03, 14.05, 4.74], [8.95, 8.87, 6.15], [7.81, 8.0, 3.23], [3.36, 8.41, 8.09], [1.97, 2.97, 3.58], [8.19, 7.38, 11.26], [6.11, 11.19, 3.92], [12.39, 11.83, 11.48], [10.25, 13.6, 1.31], [12.55, 13.01, 7.77], [1.16, 7.67, 0.43], [9.67, 5.19, 2.24], [9.73, 5.52, 5.81], [0.57, 11.92, 0.33], [9.97, 2.09, 7.75], [4.21, 6.15, 5.24], [5.33, 9.3, 11.1]], "Sb": [[5.62, 9.61, 5.8], [3.56, 6.02, 2.89], [5.26, 3.35, 7.86], [3.22, 0.73, 9.3], [6.43, 2.11, 11.54], [10.25, 0.3, 6.11], [4.2, 1.91, 3.09], [12.42, 2.46, 11.05], [9.31, 7.02, 7.74], [1.08, 2.63, 1.28], [3.01, 6.17, 8.84], [6.35, 5.98, 10.5], [11.99, 3.48, 7.42], [11.72, 1.99, 2.75], [3.76, 11.68, 3.57], [12.4, 10.62, 6.9], [11.69, 5.2, 0.79], [6.61, 5.52, 5.06], [1.03, 8.09, 6.41], [1.1, 9.02, 2.52], [12.92, 9.67, 12.78], [1.78, 0.49, 5.79], [6.15, 12.91, 13.68], [9.71, 12.03, 13.41], [3.51, 8.25, 13.84], [8.79, 2.15, 0.4], [12.59, 11.47, 3.2], [7.41, 9.34, 9.78], [13.1, 6.22, 10.21], [8.49, 13.02, 2.94], [13.05, 13.51, 13.59], [2.55, 12.64, 12.84], [0.07, 12.37, 9.54], [9.72, 12.37, 9.3], [10.03, 7.55, 4.34], [2.54, 4.81, 12.65], [3.86, 10.73, 9.73], [7.73, 6.47, 1.33]], "Se": [[8.69, 1.18, 4.23], [7.53, 3.71, 9.76], [2.42, 12.9, 7.67], [3.23, 1.16, 0.81], [6.24, 4.67, 2.57], [4.45, 8.4, 2.18], [6.49, 0.21, 1.77], [6.64, 6.67, 7.95], [6.01, 11.49, 7.69], [0.26, 11.34, 5.05], [0.38, 1.04, 12.23], [13.76, 2.17, 8.84], [1.89, 10.49, 11.5], [8.13, 12.5, 7.16], [12.51, 1.2, 5.1], [10.69, 10.05, 8.86], [2.61, 2.57, 7.06], [10.79, 9.85, 0.17], [8.79, 0.81, 12.31], [1.1, 6.84, 3.96], [12.47, 7.98, 6.46], [10.97, 4.7, 9.57], [11.56, 7.69, 11.71], [3.84, 3.38, 10.99], [6.9, 3.7, 13.52], [1.96, 6.94, 11.16]]}}, "density": {"method": "The volume that VASP's r²SCAN+rVV10 gave after the learned potential's quench.", "known_error": "It was about 4% under the measured density in 32 chalcogenide glasses and films.", "g_per_cm3": 4.57}, "thermal_conductivity": {"method": "Calculated by the harmonic theory of Allen and Feldman, in r²SCAN+rVV10 without spin, by our plane-wave PAW DFT code. That relaxed the cell's atoms again at its volume, to 0.003 eV/Å, and found its force constants by perturbation theory, at 300 eV and Γ. They were interpolated to 4×4×4 wavevectors, with the long-ranged forces of the Born charges. A mode's diffusivity sums its couplings to the others by the heat flux, and we gave that sum's delta function a Gaussian's standard deviation of 0.42 meV, which is four spacings of the lower half of the modes. The modes have Bose–Einstein statistics, and the structure is frozen at every temperature. Anharmonicity, the long free paths of sound waves, any electrons' heat and a film's interfaces are left out.", "known_error": "It usually reads low, and it failed its check on changes. For about 35 chalcogenide glasses and films at room temperature, it gave a median of about 0.75 of the measured value, and 0.6 to 1.15 for eight in ten. Most bulk selenides read about 0.7, as did Ge₂Sb₂Te₅, the best-measured film, while one laboratory's films and two Te-rich glasses mostly read high. It followed the changes among bulk Ge–Ga–Se glasses, but among like tellurides it did worse than assuming none. Other temperatures are unchecked, and many such glasses soften or crystallise below 600 K.", "at_300_k_w_per_m_k": 0.183, "along_x_y_and_z_at_300_k_w_per_m_k": [0.195, 0.16, 0.195], "by_temperature_w_per_m_k": {"100 K": 0.157, "150 K": 0.171, "200 K": 0.178, "250 K": 0.181, "300 K": 0.183, "400 K": 0.185, "500 K": 0.186, "600 K": 0.187}}, "notes_on_the_results": {"remarks": ["1 of the 6 melts showed Bragg peaks at first, and ended amorphous only when cooled again, faster."]}, "run_times": ["r²SCAN+rVV10 relaxation, perturbation theory with a field and Allen–Feldman sums in our DFT code (97 atoms): 872 s on 16 vCPUs (AMD EPYC)."]}